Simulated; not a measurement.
{"material": "amorphous SiO₂/largely crystalline HfO₂ with an oxide layer of 75% Li and 25% Ca", "family": "dipole layers between amorphous silica and largely crystalline hafnia", "design": {"dopant": "Li", "codopant": "Ca", "share": 25}, "added_cations_1e14_per_cm2": {"Ca": 1.81, "Li": 5.44}, "method": "Learned potentials made this structure. NEP89 quenched the two films, and PET-MAD relaxed them, and then, with every mass set to 25 u, melted the middle of the stack at 5000 K, held it at 3200 K for 4.5 ps, cooled it to 1400 K in 9 ps and then to 100 K, and relaxed it. r²SCAN at 500 eV (PAW, Γ point, dipole correction) then relaxed it for up to 12 steps, towards 0.12 eV/Å. Atoms tagged 0 stayed where the potentials put them, and those tagged 2 moved as one body. The undoped stacks' and crystalline oxides' values were calculated beforehand in the DFT code, with the same PAW files. A threshold shift is the vacuum step of a blank, which is the same stack with a layer of HfO₂, less this stack's.", "check_against_measurements": "This method missed its check: for six elements, differences between mean shifts were 0.32 V off, where 0.25 was allowed and predicting no change gives 0.44. That supports a large change's direction, and not its size. The other quantities are unchecked. No measured shift was compared for Ca. No measured shift was compared for Li.", "limits": "There is no silicon channel, gate metal or fixed charge, and the layer was put at the interface by hand. The potentials have no explicit long-range electrostatics. PET-MAD's energies favour large dipoles more than r²SCAN's do, so it probably exaggerates differences between layers. The slab's free faces can set its gap. The melt's height is fixed by an assumed volume for each oxide, which the added thickness mostly repeats.", "note": "This is one small glass. Its step scatters from glass to glass by 0.6 to 1.2 V, depending on the layer, so only the mean of many is a prediction. A state's shares are as the DFT code divides it among the atoms, and another division would give other shares.", "zero_of_the_shifts": "The blank only adds HfO₂ to HfO₂, which should shift nothing, yet its vacuum step lies 0.26 ± 0.05 V from that of the stack with no layer, for an unknown cause. So the zero of these shifts is unsure by about that much, and those from the blank were mostly more negative than the measured ones.", "threshold_shift_of_all_cells_V": {"mean": -0.872, "standard_error": 0.086, "cells": 127, "mean_from_the_stack_with_no_layer": -0.613}, "r2SCAN": {"vacuum_step_hafnia_less_silica_eV": 0.68, "slab_gap_eV": 3.59, "highest_filled_state_shares": {"O": 0.95, "Si": 0.0, "Hf": 0.05, "Li": 0.0, "Ca": 0.0}, "lowest_empty_state_shares": {"O": 0.72, "Si": 0.23, "Hf": 0.01, "Li": 0.04, "Ca": 0.0}, "threshold_shift_V": -1.975, "largest_force_left_eV_per_angstrom": 0.485, "dopants": {"Ca": {"effective_coordination_number": 4.08, "oxygen_bond_angstrom": 2.245, "share_of_its_oxygens_on_Si": 0.12, "share_of_its_oxygens_on_Hf": 1.0}, "Li": {"effective_coordination_number": 2.82, "oxygen_bond_angstrom": 1.921, "share_of_its_oxygens_on_Si": 0.56, "share_of_its_oxygens_on_Hf": 0.69}}, "Si_O_Si_bridges": 43, "oxygens_on_one_Si": 10, "O_O_bonds": 0}, "structure_from_the_learned_potentials": {"cell_angstrom": [10.5, 10.5, 28.0], "elements": "O O Si O O O O Si O O O Si O O O Si O Si Si O O O O O O O Si O Si Si O O O Si O O Si O Si O Si O O O O Si O O Si O Si O O O O Si O O Si O O Si Si O O Si Si O Si Si O O O O Hf O O O O O O O O O Hf Hf O Hf Hf O O Hf O Hf O O O Hf O Hf Hf O O O O O O Hf Hf O O O Hf Hf O O Hf O Hf O O Hf O O O Hf O O O O Hf Hf O Hf O O O Hf O O O O Hf Hf Li Li O O O Ca Li O Li Li Li Ca O", "tags": "1000100110000110010010110010011010101111100110011111001110000100111100112212111222122212111221121121212122212211121212112222122111122211211121211111111111111", "positions_angstrom": [[6.368, 9.072, 10.012], [10.329, 9.98, 5.592], [3.38, 1.358, 6.295], [6.757, 5.049, 8.489], [0.796, 9.129, 10.003], [6.169, 8.656, 5.792], [4.841, 9.188, 7.974], [2.508, 5.672, 12.273], [2.307, 4.204, 11.597], [3.032, 5.545, 5.367], [8.821, 7.913, 5.668], [7.364, 7.682, 6.335], [7.902, 3.769, 6.52], [8.324, 7.61, 10.543], [3.166, 1.995, 10.458], [0.332, 0.782, 6.41], [10.494, 8.426, 7.7], [4.224, 2.093, 9.261], [10.331, 9.633, 8.79], [9.469, 2.91, 8.516], [9.062, 4.205, 10.829], [4.723, 3.605, 9.116], [4.676, 6.188, 9.715], [5.423, 0.987, 9.46], [10.488, 4.592, 6.812], [1.016, 7.548, 5.401], [10.168, 3.572, 9.833], [3.54, 8.05, 6.029], [9.413, 3.357, 6.956], [2.009, 2.628, 11.4], [0.718, 7.228, 17.036], [0.295, 0.471, 8.014], [0.554, 2.488, 10.644], [10.304, 8.426, 6.07], [2.148, 6.889, 11.061], [1.853, 0.997, 5.975], [1.253, 8.251, 11.309], [1.949, 1.698, 12.706], [3.778, 9.437, 11.993], [7.545, 3.979, 13.226], [8.515, 10.142, 14.115], [9.912, 2.078, 6.088], [6.963, 6.157, 6.032], [6.463, 4.81, 11.04], [0.739, 4.713, 9.274], [3.625, 4.202, 6.133], [1.872, 6.428, 7.532], [2.139, 9.317, 12.19], [7.752, 8.542, 9.361], [3.873, 9.583, 10.368], [5.598, 4.914, 9.61], [5.988, 1.446, 17.767], [3.558, 1.579, 7.902], [3.666, 2.724, 5.444], [7.111, 0.486, 13.854], [5.12, 9.897, 9.396], [4.534, 8.106, 12.395], [4.324, 0.111, 5.828], [2.386, 6.914, 6.049], [5.187, 4.408, 6.501], [7.48, 7.823, 7.935], [8.831, 7.688, 12.113], [4.714, 9.126, 6.373], [2.556, 3.998, 7.357], [10.424, 7.896, 12.107], [7.907, 4.702, 11.85], [5.598, 0.041, 14.167], [8.555, 9.687, 15.696], [6.7, 4.818, 6.878], [1.29, 4.928, 7.768], [8.245, 8.81, 13.081], [8.784, 9.786, 9.214], [6.246, 5.618, 22.569], [0.996, 8.372, 20.808], [2.26, 3.07, 17.282], [0.987, 5.645, 20.617], [1.428, 5.986, 13.382], [3.044, 7.068, 15.423], [0.966, 9.718, 16.867], [4.499, 8.374, 20.796], [4.498, 0.399, 20.611], [6.246, 0.368, 22.564], [3.994, 5.708, 12.883], [2.743, 5.62, 22.563], [9.748, 9.492, 21.106], [7.994, 1.655, 22.201], [1.213, 4.775, 16.767], [7.994, 6.904, 22.198], [9.668, 8.582, 16.965], [6.229, 4.364, 19.013], [1.937, 2.41, 15.405], [4.496, 1.657, 22.195], [4.494, 3.123, 20.806], [2.682, 8.511, 16.864], [4.094, 4.119, 16.955], [9.745, 8.057, 22.633], [4.5, 9.214, 17.104], [4.658, 0.163, 18.447], [6.243, 8.06, 22.62], [4.472, 5.476, 18.403], [4.495, 6.909, 22.19], [6.19, 6.012, 14.478], [6.243, 2.809, 22.63], [7.748, 4.602, 16.558], [0.991, 3.12, 20.805], [9.742, 5.615, 22.569], [8.001, 8.369, 20.808], [8.178, 5.377, 14.803], [9.741, 4.239, 21.098], [9.742, 2.807, 22.626], [4.452, 0.16, 12.844], [9.734, 4.957, 18.887], [7.783, 5.607, 18.367], [2.742, 4.24, 21.098], [2.94, 6.857, 18.253], [2.749, 8.059, 22.619], [0.709, 5.945, 15.227], [9.749, 0.367, 22.577], [1.104, 0.379, 18.491], [2.54, 4.358, 19.008], [2.743, 2.808, 22.625], [2.748, 9.492, 21.094], [8.001, 0.393, 20.62], [4.496, 5.644, 20.613], [5.56, 9.022, 14.647], [0.994, 1.656, 22.197], [2.75, 0.368, 22.562], [4.898, 1.295, 14.971], [9.774, 9.792, 18.772], [9.423, 6.95, 15.232], [2.934, 1.059, 14.443], [6.245, 4.24, 21.1], [7.992, 3.116, 20.806], [0.992, 6.906, 22.197], [9.78, 0.506, 13.725], [0.529, 2.16, 17.939], [7.993, 5.643, 20.616], [1.094, 5.795, 18.512], [5.95, 6.543, 17.744], [3.026, 1.366, 17.961], [0.991, 0.397, 20.616], [6.316, 9.626, 19.048], [6.252, 9.492, 21.095], [4.673, 7.24, 14.295], [3.034, 6.778, 9.331], [5.602, 4.73, 13.121], [8.402, 6.163, 12.527], [9.982, 4.458, 14.667], [2.693, 9.806, 15.041], [7.908, 0.668, 18.466], [0.618, 0.327, 12.611], [2.684, 9.573, 18.977], [6.221, 8.325, 17.685], [5.388, 7.266, 11.015], [0.043, 2.588, 14.719], [5.934, 3.079, 16.432], [8.422, 7.452, 17.94]]}, "structure_after_r2SCAN": {"cell_angstrom": [10.5, 10.5, 28.0], "elements": "O O Si O O O O Si O O O Si O O O Si O Si Si O O O O O O O Si O Si Si O O O Si O O Si O Si O Si O O O O Si O O Si O Si O O O O Si O O Si O O Si Si O O Si Si O Si Si O O O O Hf O O O O O O O O O Hf Hf O Hf Hf O O Hf O Hf O O O Hf O Hf Hf O O O O O O Hf Hf O O O Hf Hf O O Hf O Hf O O Hf O O O Hf O O O O Hf Hf O Hf O O O Hf O O O O Hf Hf Li Li O O O Ca Li O Li Li Li Ca O", "tags": "1000100110000110010010110010011010101111100110011111001110000100111100112212111222122212111221121121212122212211121212112222122111122211211121211111111111111", "positions_angstrom": [[6.427, 9.164, 10.001], [10.329, 9.98, 5.592], [3.38, 1.358, 6.295], [6.757, 5.049, 8.489], [0.712, 9.096, 10.036], [6.169, 8.656, 5.792], [4.841, 9.188, 7.974], [2.295, 5.565, 12.265], [2.36, 4.146, 11.46], [3.032, 5.545, 5.367], [8.821, 7.913, 5.668], [7.364, 7.682, 6.335], [7.902, 3.769, 6.52], [8.405, 7.635, 10.496], [3.058, 1.947, 10.37], [0.332, 0.782, 6.41], [10.494, 8.426, 7.7], [4.201, 2.094, 9.269], [10.331, 9.633, 8.79], [9.469, 2.91, 8.516], [8.897, 4.228, 10.821], [4.723, 3.605, 9.116], [4.525, 6.188, 9.636], [5.359, 0.968, 9.511], [10.488, 4.592, 6.812], [1.016, 7.548, 5.401], [10.069, 3.63, 9.855], [3.54, 8.05, 6.029], [9.413, 3.357, 6.956], [1.945, 2.591, 11.348], [0.275, 6.667, 17.049], [0.295, 0.471, 8.014], [0.432, 2.529, 10.676], [10.304, 8.426, 6.07], [1.992, 6.863, 11.121], [1.853, 0.997, 5.975], [1.139, 8.249, 11.38], [1.837, 1.619, 12.608], [3.72, 9.347, 11.946], [7.193, 4.065, 13.161], [8.324, 10.144, 14.098], [9.912, 2.078, 6.088], [6.963, 6.157, 6.032], [6.307, 4.982, 10.991], [0.672, 4.737, 9.264], [3.625, 4.202, 6.133], [1.872, 6.428, 7.532], [2.077, 9.344, 12.138], [7.756, 8.563, 9.357], [3.849, 9.44, 10.325], [5.52, 4.973, 9.537], [5.568, 0.725, 17.593], [3.558, 1.579, 7.902], [3.666, 2.724, 5.444], [6.95, 0.57, 13.92], [5.115, 9.864, 9.42], [4.39, 8.031, 12.494], [4.324, 0.111, 5.828], [2.386, 6.914, 6.049], [5.187, 4.408, 6.501], [7.48, 7.823, 7.935], [8.729, 7.716, 12.112], [4.714, 9.126, 6.373], [2.556, 3.998, 7.357], [10.332, 7.925, 12.226], [7.715, 4.783, 11.822], [5.435, 0.04, 14.118], [8.359, 9.529, 15.619], [6.7, 4.818, 6.878], [1.29, 4.928, 7.768], [8.089, 8.908, 12.961], [8.776, 9.816, 9.146], [5.81, 4.957, 22.418], [0.56, 7.711, 20.658], [1.891, 2.463, 17.134], [0.552, 4.983, 20.466], [1.038, 5.55, 13.217], [2.501, 6.591, 15.33], [0.653, 9.163, 16.651], [4.064, 7.713, 20.646], [4.062, -0.262, 20.461], [5.81, -0.293, 22.414], [3.738, 5.73, 12.936], [2.308, 4.958, 22.412], [9.313, 8.831, 20.955], [7.558, 0.994, 22.051], [0.895, 4.224, 16.581], [7.559, 6.242, 22.048], [9.295, 8.112, 16.745], [5.832, 3.689, 18.81], [1.467, 1.776, 15.297], [4.06, 0.995, 22.044], [4.059, 2.461, 20.655], [2.23, 7.829, 16.922], [3.697, 3.535, 16.824], [9.31, 7.395, 22.483], [4.148, 8.38, 16.886], [4.262, -0.561, 18.247], [5.808, 7.398, 22.47], [4.027, 4.843, 18.324], [4.06, 6.248, 22.039], [5.856, 6.188, 14.572], [5.808, 2.148, 22.479], [7.294, 4.246, 16.395], [0.556, 2.458, 20.655], [9.307, 4.954, 22.418], [7.566, 7.708, 20.658], [7.818, 5.272, 14.792], [9.305, 3.577, 20.948], [9.306, 2.146, 22.476], [4.404, 0.107, 12.718], [9.274, 4.373, 18.706], [7.33, 5.102, 18.256], [2.306, 3.579, 20.948], [2.494, 6.218, 18.208], [2.313, 7.397, 22.469], [0.439, 5.557, 15.126], [9.313, -0.295, 22.427], [0.708, -0.203, 18.335], [2.112, 3.702, 18.869], [2.307, 2.147, 22.475], [2.313, 8.83, 20.944], [7.565, -0.268, 20.47], [4.061, 4.982, 20.462], [5.503, 9.052, 14.646], [0.558, 0.994, 22.047], [2.314, -0.294, 22.412], [4.529, 1.178, 14.893], [9.403, 9.19, 18.599], [9.235, 6.768, 15.02], [2.64, 0.614, 14.312], [5.81, 3.579, 20.949], [7.556, 2.454, 20.655], [0.557, 6.244, 22.047], [9.577, 0.566, 13.746], [0.166, 1.594, 17.869], [7.557, 4.982, 20.466], [0.634, 5.129, 18.371], [5.487, 6.01, 17.853], [2.652, 0.698, 17.715], [0.555, -0.264, 20.466], [5.897, 8.956, 18.892], [5.816, 8.83, 20.944], [4.301, 7.422, 14.514], [2.959, 6.984, 9.375], [5.267, 4.748, 13.45], [8.212, 6.213, 12.513], [9.546, 4.215, 14.618], [2.746, 9.263, 14.802], [7.488, -0.014, 18.309], [0.203, 0.606, 12.335], [2.286, 8.941, 18.81], [5.974, 7.694, 17.526], [4.858, 6.477, 11.549], [-0.392, 2.212, 14.651], [5.622, 2.578, 16.533], [7.92, 6.919, 17.531]]}, "run_times": ["melt and quench of 2 cells with the learned potential PET-MAD, 64 runs (157 atoms): 1,968 to 5,883 s each on 4 vCPUs (AMD EPYC, Intel Xeon).", "r²SCAN relaxation, 127 runs (157 atoms): 94 to 970 s each on 16 vCPUs (AMD EPYC, Intel Xeon).", "HSE06 single point, 4 runs (157 atoms): 369 to 795 s each on 16 vCPUs (AMD EPYC, Intel Xeon)."]}